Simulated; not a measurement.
{"material": "Co(0001) on MgF₂(100) (rutile structure)", "family": "metal films on oxides and halides", "design": {"metal": "Co(0001)", "substrate": "MgF2(100)"}, "interface": "Co(0001) on MgF₂(100) (rutile structure)", "metal_structure": "hcp", "model": "A clean film on a clean face, at 0 K. It is strained to a common cell with at least six of its atoms to a layer, and never to a smaller one or a multiple of that, even where the two lattices match, so it usually meets the face at many different sites. The work of adhesion is the work to part them, or twice the metal's surface energy if that is less. The contact angle follows from it by the Young–Dupré equation.", "method": "r²SCAN+rVV10 with PAW at 450 eV, in the DFT code. The learned potential PET-MAD searched for the face's reconstruction and the film's placing, and DFT relaxed the lowest that it found, with the ceramic's lower half held and the film's outer layers rigid. There is no dipole correction. Each material's crystal and surface energy, and an insulator's band edges, were calculated once beforehand, and aren't among this design's timed runs.", "check_against_measurements": {"summary": "The work of adhesion was compared with published wetting, mostly read at second hand (Harding 1970, Ogino 1973, Li 1992, Gladkikh 2015, and others). Nearly all is of liquid drops, whose works were divided by 0.78, the median ratio of the liquids' measured tensions to the calculated surface energies. On 46 pairs, changes were 0.73 J/m² off, against 0.84 for predicting none, but changes of substrate alone were no better than predicting none, and Fe, Co and Ni on silica came out about 1 J/m² too low. So the least change is supported only for a change of metal. A single contact angle, fitted to all pairs, does better, at 0.60. Pairs that reacted in the laboratory were left out, though some are allowed here, such as Ti on MgO. The angle was not scored, and the height and the barrier are unchecked. Three pairs that were found later, on Y₂O₃ and BaTiO₃, were missed by 0.4 to 0.6 J/m², and leave those figures nearly as they are. Only 16 of the listed crystals were compared, so the rest are unchecked, as are films of Sb, Bi and compounds.", "properties": {"work of adhesion": {"bar": "missed, with an error in a change of 0.73 J/m² where at most 0.45 was allowed, and 73% of signs right where 80% were needed", "least_change_taken_as_resolved": "0.8 J/m²"}}, "failed": {"a work of adhesion's change between two substrates": "an error in a change of 0.68 J/m², against a bar of 0.45 and 0.60 for predicting no change"}}, "warnings": ["The pair was screened for reactions by a potential with no spin, which can miss this metal's."], "work_of_adhesion_J_per_m2": 0.42, "work_to_part_J_per_m2": 0.42, "work_to_part_before_sides_relax_J_per_m2": 0.6, "work_to_part_by_PET_MAD_J_per_m2": 0.28, "given_back_as_sides_relax_J_per_m2": {"film": 0.06, "ceramic": 0.13}, "contact_angle_degrees": 147, "metal_surface_energy_J_per_m2": 2.55, "ceramic_surface_energy_mean_of_both_faces_J_per_m2": 1.01, "first_layer_above_highest_ceramic_atom_angstrom": 2.2, "first_layer_to_nearest_ceramic_atom": {"Co–F": {"least_angstrom": 2.2, "mean_angstrom": 2.74, "film_atoms": 16, "film_atoms_near_the_least": 6, "near_means_within_angstrom": 0.35}, "Co–Mg": {"least_angstrom": 3.12, "mean_angstrom": 3.43, "film_atoms": 16, "film_atoms_near_the_least": 10, "near_means_within_angstrom": 0.35}}, "in_the_top_angstrom_of_a_cell_of_the_bare_face": "1 F and 1 Mg", "area_angstrom2": 83.9, "film_principal_strains": [0.0285, -0.0304], "angle_as_laid_between_film_shortest_in_plane_bond_and_face_shortest_repeat_degrees": 13.1, "k_mesh": [3, 3, 1], "electron_barrier_with_HSE06_edges_eV": 2.97, "ceramic_HSE06_gap_on_its_mesh_eV": 9.54, "barrier_range_over_the_middle_atoms_eV": 0.11, "barrier_definition": "The bulk's HSE06 conduction edge, lined up on the electrostatic potential at the slab's middle atoms, less the slab's r²SCAN+rVV10 Fermi level. The range is the span of those atoms' line-ups. That span is between single sites of a thin, relaxed slab, and isn't the mean's error. In 173 test designs the innermost atoms alone moved the mean by at most about 0.25 eV.", "bulk_HSE06_and_r2SCAN_edges_seconds_on_16_CPUs": 7, "structure_relaxed_by_PET_MAD": {"cell_angstrom": [[0.0, -9.115, 0.0], [9.209, -3.038, 0.0], [0.0, 0.0, 27.614]], "elements": ["F", "F", "F", "F", "F", "F", "Mg", "Mg", "Mg", "Mg", "Mg", "Mg", "F", "F", "F", "F", "F", "F", "F", "F", "F", "F", "F", "F", "Mg", "Mg", "Mg", "Mg", "Mg", "Mg", "F", "F", "F", "F", "F", "F", "F", "F", "F", "F", "F", "F", "Mg", "Mg", "Mg", "Mg", "Mg", "Mg", "F", "F", "F", "F", "F", "F", "F", "F", "F", "F", "F", "F", "Mg", "Mg", "Mg", "Mg", "Mg", "Mg", "F", "F", "F", "F", "F", "F", "Co", "Co", "Co", "Co", "Co", "Co", "Co", "Co", "Co", "Co", "Co", "Co", "Co", "Co", "Co", "Co", "Co", "Co", "Co", "Co", "Co", "Co", "Co", "Co", "Co", "Co", "Co", "Co", "Co", "Co", "Co", "Co", "Co", "Co", "Co", "Co", "Co", "Co", "Co", "Co", "Co", "Co", "Co", "Co", "Co", "Co", "Co", "Co", "Co", "Co", "Co", "Co", "Co", "Co", "Co", "Co", "Co", "Co", "Co", "Co", "Co", "Co", "Co", "Co"], "positions_angstrom": [[1.627, -9.118, 5.5], [1.627, -6.079, 5.5], [6.231, -9.118, 5.5], [1.627, -3.041, 5.5], [6.231, -6.079, 5.5], [6.231, -3.041, 5.5], [2.238, -7.598, 6.459], [2.238, -4.56, 6.459], [6.842, -7.598, 6.459], [2.238, -1.522, 6.459], [6.842, -4.56, 6.459], [6.842, -10.637, 6.459], [3.306, -9.117, 7.314], [3.306, -6.078, 7.314], [7.91, -9.117, 7.314], [3.306, -3.04, 7.314], [7.91, -6.078, 7.314], [7.91, -3.04, 7.314], [0.943, -7.597, 7.907], [0.943, -4.559, 7.907], [5.547, -7.597, 7.907], [0.943, -1.52, 7.907], [5.547, -4.559, 7.907], [5.547, -10.635, 7.907], [4.606, -9.115, 8.783], [4.606, -6.077, 8.783], [0.001, -6.077, 8.783], [4.606, -3.039, 8.783], [0.001, -3.039, 8.783], [0.001, -0.001, 8.783], [3.696, -7.596, 9.692], [3.696, -4.557, 9.692], [8.3, -7.596, 9.692], [3.696, -1.519, 9.692], [8.3, -4.557, 9.692], [8.3, -10.634, 9.692], [1.378, -9.12, 10.239], [1.364, -6.08, 10.252], [5.957, -9.121, 10.257], [1.369, -3.035, 10.24], [5.96, -6.073, 10.262], [5.967, -3.042, 10.262], [2.339, -7.602, 11.09], [2.334, -4.547, 11.08], [6.906, -7.607, 11.106], [2.331, -1.512, 11.107], [6.934, -4.56, 11.122], [6.906, -10.639, 11.12], [3.308, -9.1, 11.97], [3.302, -6.063, 11.927], [7.903, -9.132, 11.938], [3.313, -3.028, 11.923], [7.889, -6.116, 11.955], [7.89, -3.034, 11.988], [1.071, -7.669, 12.612], [1.064, -4.585, 12.612], [5.625, -7.572, 12.675], [1.022, -1.569, 12.622], [5.625, -4.497, 12.664], [5.61, -10.581, 12.704], [4.536, -9.061, 13.519], [4.581, -5.998, 13.406], [9.268, -9.179, 13.328], [4.544, -2.974, 13.454], [9.206, -6.148, 13.414], [9.204, -3.126, 13.458], [3.601, -7.446, 14.215], [3.536, -4.482, 14.15], [8.325, -7.736, 14.197], [3.448, -1.496, 14.16], [8.188, -4.69, 14.147], [8.402, -10.646, 14.231], [10.802, -18.037, 16.294], [10.263, -15.527, 16.298], [9.687, -13.068, 16.329], [9.055, -19.748, 16.22], [13.111, -18.84, 16.247], [12.544, -16.356, 16.181], [11.986, -13.829, 16.176], [11.362, -20.511, 16.291], [15.388, -19.533, 16.287], [14.859, -17.086, 16.29], [14.323, -14.628, 16.339], [13.735, -21.253, 16.393], [17.707, -20.239, 16.214], [17.159, -17.77, 16.263], [16.548, -15.381, 16.342], [15.938, -22.006, 16.301], [11.73, -19.101, 18.182], [11.181, -16.647, 18.159], [10.63, -14.176, 18.148], [10.002, -20.774, 18.14], [14.044, -19.837, 18.186], [13.459, -17.428, 18.121], [12.874, -14.958, 18.137], [12.287, -21.593, 18.182], [16.35, -20.622, 18.159], [15.789, -18.153, 18.162], [15.188, -15.704, 18.199], [14.624, -22.342, 18.206], [9.415, -18.333, 18.124], [8.861, -15.876, 18.148], [17.505, -16.467, 18.198], [16.912, -23.098, 18.18], [10.811, -18.025, 20.11], [10.236, -15.557, 20.11], [9.66, -13.088, 20.11], [9.085, -19.734, 20.11], [13.113, -18.785, 20.11], [12.538, -16.316, 20.11], [11.962, -13.848, 20.11], [11.387, -20.494, 20.11], [15.415, -19.544, 20.11], [14.84, -17.076, 20.11], [14.264, -14.607, 20.11], [13.689, -21.253, 20.11], [17.718, -20.304, 20.11], [17.142, -17.835, 20.11], [16.566, -15.367, 20.11], [15.991, -22.013, 20.11], [11.77, -19.101, 22.114], [11.195, -16.633, 22.114], [10.619, -14.164, 22.114], [10.044, -20.81, 22.114], [14.072, -19.861, 22.114], [13.497, -17.392, 22.114], [12.922, -14.924, 22.114], [12.346, -21.57, 22.114], [16.375, -20.62, 22.114], [15.799, -18.152, 22.114], [15.224, -15.683, 22.114], [14.648, -22.329, 22.114], [9.468, -18.342, 22.114], [8.893, -15.873, 22.114], [17.526, -16.443, 22.114], [16.95, -23.089, 22.114]]}, "structure_relaxed_by_DFT": {"cell_angstrom": [[0.0, -9.115, 0.0], [9.209, -3.038, 0.0], [0.0, 0.0, 27.614]], "elements": ["F", "F", "F", "F", "F", "F", "Mg", "Mg", "Mg", "Mg", "Mg", "Mg", "F", "F", "F", "F", "F", "F", "F", "F", "F", "F", "F", "F", "Mg", "Mg", "Mg", "Mg", "Mg", "Mg", "F", "F", "F", "F", "F", "F", "F", "F", "F", "F", "F", "F", "Mg", "Mg", "Mg", "Mg", "Mg", "Mg", "F", "F", "F", "F", "F", "F", "F", "F", "F", "F", "F", "F", "Mg", "Mg", "Mg", "Mg", "Mg", "Mg", "F", "F", "F", "F", "F", "F", "Co", "Co", "Co", "Co", "Co", "Co", "Co", "Co", "Co", "Co", "Co", "Co", "Co", "Co", "Co", "Co", "Co", "Co", "Co", "Co", "Co", "Co", "Co", "Co", "Co", "Co", "Co", "Co", "Co", "Co", "Co", "Co", "Co", "Co", "Co", "Co", "Co", "Co", "Co", "Co", "Co", "Co", "Co", "Co", "Co", "Co", "Co", "Co", "Co", "Co", "Co", "Co", "Co", "Co", "Co", "Co", "Co", "Co", "Co", "Co", "Co", "Co", "Co", "Co"], "positions_angstrom": [[1.627, -9.118, 5.5], [1.627, -6.079, 5.5], [6.231, -9.118, 5.5], [1.627, -3.041, 5.5], [6.231, -6.079, 5.5], [6.231, -3.041, 5.5], [2.238, -7.598, 6.459], [2.238, -4.56, 6.459], [6.842, -7.598, 6.459], [2.238, -1.522, 6.459], [6.842, -4.56, 6.459], [6.842, -10.637, 6.459], [3.306, -9.117, 7.314], [3.306, -6.078, 7.314], [7.91, -9.117, 7.314], [3.306, -3.04, 7.314], [7.91, -6.078, 7.314], [7.91, -3.04, 7.314], [0.943, -7.597, 7.907], [0.943, -4.559, 7.907], [5.547, -7.597, 7.907], [0.943, -1.52, 7.907], [5.547, -4.559, 7.907], [5.547, -10.635, 7.907], [4.606, -9.115, 8.783], [4.606, -6.077, 8.783], [0.001, -6.077, 8.783], [4.606, -3.039, 8.783], [0.001, -3.039, 8.783], [0.001, -0.001, 8.783], [3.696, -7.596, 9.692], [3.696, -4.557, 9.692], [8.3, -7.596, 9.692], [3.696, -1.519, 9.692], [8.3, -4.557, 9.692], [8.3, -10.634, 9.692], [1.373, -9.112, 10.218], [1.37, -6.073, 10.222], [5.97, -9.112, 10.231], [1.371, -3.037, 10.216], [5.974, -6.074, 10.234], [5.972, -3.039, 10.234], [2.327, -7.59, 11.09], [2.323, -4.55, 11.095], [6.916, -7.596, 11.117], [2.32, -1.515, 11.094], [6.921, -4.558, 11.12], [6.908, -10.633, 11.11], [3.293, -9.105, 11.91], [3.297, -6.067, 11.904], [7.892, -9.126, 11.927], [3.304, -3.027, 11.891], [7.888, -6.085, 11.944], [7.89, -3.028, 11.934], [1.039, -7.616, 12.583], [1.034, -4.564, 12.597], [5.621, -7.574, 12.632], [1.031, -1.544, 12.586], [5.622, -4.53, 12.633], [5.616, -10.604, 12.64], [4.534, -9.077, 13.416], [4.55, -6.035, 13.404], [9.215, -9.141, 13.357], [4.542, -3.002, 13.397], [9.185, -6.102, 13.406], [9.207, -3.069, 13.373], [3.614, -7.535, 14.173], [3.573, -4.503, 14.132], [8.308, -7.664, 14.188], [3.557, -1.494, 14.145], [8.308, -4.569, 14.181], [8.368, -10.656, 14.224], [10.8, -18.006, 16.485], [10.305, -15.541, 16.518], [9.687, -13.111, 16.482], [9.072, -19.726, 16.321], [13.112, -18.855, 16.423], [12.561, -16.37, 16.303], [12.0, -13.823, 16.253], [11.368, -20.479, 16.445], [15.408, -19.52, 16.451], [14.846, -17.105, 16.461], [14.29, -14.623, 16.488], [13.713, -21.277, 16.536], [17.725, -20.235, 16.354], [17.164, -17.808, 16.456], [16.551, -15.393, 16.466], [15.966, -21.992, 16.423], [11.705, -19.133, 18.378], [11.144, -16.668, 18.402], [10.545, -14.17, 18.405], [9.957, -20.805, 18.365], [14.003, -19.874, 18.397], [13.415, -17.413, 18.332], [12.808, -14.952, 18.288], [12.252, -21.614, 18.352], [16.314, -20.641, 18.338], [15.734, -18.169, 18.384], [15.144, -15.704, 18.402], [14.577, -22.355, 18.423], [9.38, -18.364, 18.341], [8.823, -15.911, 18.372], [17.454, -16.464, 18.387], [16.884, -23.11, 18.327], [10.848, -18.013, 20.424], [10.272, -15.544, 20.424], [9.696, -13.076, 20.424], [9.121, -19.722, 20.424], [13.15, -18.772, 20.424], [12.574, -16.304, 20.424], [11.998, -13.836, 20.424], [11.423, -20.482, 20.424], [15.452, -19.532, 20.424], [14.876, -17.064, 20.424], [14.301, -14.595, 20.424], [13.725, -21.241, 20.424], [17.754, -20.292, 20.424], [17.178, -17.823, 20.424], [16.603, -15.355, 20.424], [16.027, -22.001, 20.424], [11.807, -19.089, 22.428], [11.231, -16.62, 22.428], [10.656, -14.152, 22.428], [10.08, -20.798, 22.428], [14.109, -19.849, 22.428], [13.533, -17.38, 22.428], [12.958, -14.912, 22.428], [12.382, -21.558, 22.428], [16.411, -20.608, 22.428], [15.835, -18.14, 22.428], [15.26, -15.671, 22.428], [14.684, -22.317, 22.428], [9.505, -18.33, 22.428], [8.929, -15.861, 22.428], [17.562, -16.431, 22.428], [16.986, -23.077, 22.428]]}, "run_times": ["search of a film's placings with PET-MAD (136 atoms): 120 s on 16 vCPUs (Intel Xeon).", "r²SCAN+rVV10 relaxation of a slab (136 atoms): 561 s on 60 vCPUs (AMD EPYC).", "r²SCAN+rVV10 relaxation of a slab, 4 runs (64 to 72 atoms): 34 to 997 s each on 16 vCPUs (AMD EPYC).", "r²SCAN+rVV10 levels of a slab (136 atoms): 303 s on 60 vCPUs (Intel Xeon)."]}